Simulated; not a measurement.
{"formula": "C", "space_group": "P6_3/mmc", "property": "phonon spectrum", "method": {"name": "harmonic phonons by finite displacements in r²SCAN+rVV10", "program": "The DFT code for the forces and phonopy 4.13 for the interpolation, with our own scripts for the force constants and sums", "known_error": "In our tests on crystals that r²SCAN makes metals without moments, the entropy at 298 K was typically 2% from the measured one and at worst 13% too low (13 crystals), the highest optical frequency at Γ, without any longitudinal shift, typically 4% and at worst 14% (14), and the zone's boundary wasn't tested."}, "notes": ["The force constants are from frozen waves at 8 distinct wavevectors, on a superlattice that is at least 9 Å across. The softest waves were calculated again with more k-points.", "The electrons are smeared by 0.15 eV, which weakens any anomaly that comes from the Fermi surface.", "The sums over the modes are given whether or not the crystal survives to each temperature, and leave out anharmonicity, thermal expansion and the electrons' part.", "The k-points can move a metal's low modes far: in our tests a denser mesh raised one by half in one metal, and made a large imaginary one real in another.", "An instability that the Fermi surface causes between the calculated wavevectors could be missed, as could a weak one to a uniform strain.", "The Debye temperature is that of a Debye spectrum with the same mean frequency, and can lie far from the usual one, which rests on the sound waves.", "The dispersion's lines are in the reciprocal axes of the conventional cell, and run from Γ up to the wave that doubles the primitive cell. A point with * is interpolated, which is least sure for the lowest branches, and can make a real mode imaginary. On a superlattice under 10 Å across, a low mode with * can be off by half or more, as one was in our test of HfVGe."], "caution": "Some of these results are doubtful; see the notes after them.", "values": {"has_imaginary_modes": false, "highest_frequency_cm-1": 1627, "optical_frequencies_at_gamma_cm-1": [44, 44, 136, 882, 886, 1593, 1593, 1598, 1598], "frequencies_at_zone_boundary_cm-1": {"A": [32, 32, 32, 32, 96, 96, 884, 884, 1599, 1599, 1599, 1599], "M": [487, 499, 638, 638, 642, 645, 1364, 1365, 1366, 1370, 1417, 1417], "L": [494, 494, 637, 637, 644, 644, 1364, 1364, 1368, 1368, 1417, 1417]}, "dispersion_cm-1": {"(ζ, 0, 0)": {"ζ = 0": [0, 0, 0, 44, 44, 136, 882, 886, 1593, 1593, 1598, 1598], "ζ = 1/8*": [37, 139, 250, 252, 419, 421, 872, 875, 1566, 1569, 1615, 1617], "ζ = 1/4": [164, 210, 474, 474, 804, 808, 832, 834, 1496, 1497, 1618, 1621], "ζ = 3/8*": [347, 368, 606, 607, 741, 744, 1123, 1127, 1434, 1435, 1535, 1538], "ζ = 1/2": [487, 499, 638, 638, 642, 645, 1364, 1365, 1366, 1370, 1417, 1417]}, "(ζ, ζ, 0)": {"ζ = 0": [0, 0, 0, 44, 44, 136, 882, 886, 1593, 1593, 1598, 1598], "ζ = 1/6*": [203, 240, 607, 607, 811, 813, 864, 868, 1468, 1471, 1595, 1598], "ζ = 1/4": [394, 410, 692, 692, 867, 867, 1101, 1104, 1384, 1390, 1439, 1440], "ζ = 1/3*": [549, 550, 550, 558, 1017, 1017, 1230, 1230, 1232, 1232, 1357, 1357], "ζ = 1/2": [487, 499, 638, 638, 642, 645, 1364, 1365, 1366, 1370, 1417, 1417]}, "(0, 0, ζ)": {"ζ = 0": [0, 0, 0, 44, 44, 136, 882, 886, 1593, 1593, 1598, 1598], "ζ = 1/8*": [9, 9, 27, 43, 43, 133, 882, 886, 1594, 1594, 1598, 1598], "ζ = 1/4*": [18, 18, 41, 41, 52, 125, 882, 885, 1595, 1595, 1599, 1599], "ζ = 3/8*": [26, 26, 38, 38, 76, 113, 883, 885, 1597, 1597, 1599, 1599], "ζ = 1/2": [32, 32, 32, 32, 96, 96, 884, 884, 1599, 1599, 1599, 1599]}}, "density_of_states": {"bin_width_cm-1": 100, "percent_of_modes": [1, 4, 4, 5, 7, 4, 11, 9, 9, 3, 3, 3, 4, 8, 13, 8, 5]}, "mean_frequency_cm-1": 939, "debye_temperature_of_the_mean_frequency_K": 1800, "widest_gap_cm-1": 0, "zero_point_energy_meV_per_atom": 174.5, "vibrational_free_energy_meV_per_atom": {"50 K": 174, "100 K": 174, "200 K": 172, "298 K": 168, "600 K": 137, "1000 K": 56}, "vibrational_entropy_J_per_K_mol_atoms": {"50 K": 0.3, "100 K": 0.9, "200 K": 3.0, "298 K": 5.7, "600 K": 14.3, "1000 K": 23.9}, "isochoric_heat_capacity_J_per_K_mol_atoms": {"50 K": 0.5, "100 K": 1.7, "200 K": 4.9, "298 K": 8.4, "600 K": 16.4, "1000 K": 21.0}, "isochoric_specific_heat_at_298_K_J_per_g_K": 0.698, "mean_on_site_force_constant_N_per_m": {"C": 772}, "rms_displacement_along_one_axis_at_298_K_Å": {"C": 0.1}, "rms_displacement_along_one_axis_at_0_K_Å": {"C": 0.05}, "rms_displacement_by_axis_at_298_K_Å": {"C": {"c": 0.158, "perpendicular to c": 0.048}}}, "measured": ["The measured heat capacity is 8.52 J/(K·mol of atoms), at 298 K (assessed by Robie and Hemingway, U.S. Geological Survey Bulletin 2131, 1995).", "The measured standard entropy is 5.74 J/(K·mol of atoms), at 298 K (assessed by Robie and Hemingway, U.S. Geological Survey Bulletin 2131, 1995).", "The measured highest zone-centre phonon that isn't an LO mode is 1588 cm⁻¹ (quoted by Mohr et al., arXiv:0705.2418, 2007).", "A measured heat capacity is at constant pressure, and so tends to lie above one at constant volume. It also includes any share of the spins and of the conduction electrons.", "A measured entropy includes any share of the spins and of the conduction electrons, and what expansion adds, which a value at a fixed volume leaves out.", "A measured frequency includes anharmonicity, which a harmonic one leaves out, and a mode that the measurement doesn't see can lie higher.", "Measured: Debye temperature 413 K (graphite, compiled low-temperature limit).", "Measured: Debye temperature 1973 K (graphite).", "Measured: Debye temperature 402 K (graphite, 0 K).", "Measured: heat capacity 8.5 J/(mol K), or 8.5 J/(K·mol of atoms) (graphite, 298.15 K, evaluated table of thermochemical data).", "Measured: heat capacity 8.5 J/(mol K) (graphite, 298.15 K, evaluated table of thermochemical data).", "Measured: heat capacity 8.54 J/(K·mol of atoms) (graphite, 298 K).", "Measured: highest zone-centre phonon 1588 cm⁻¹ (hexagonal graphite, 298 K, E1u mode, infrared-active, infrared reflectance).", "Measured: highest zone-centre phonon 1587 cm⁻¹ (graphite, single crystal, E1u mode, infrared-active).", "Measured: highest zone-centre phonon 1588 cm⁻¹ (hexagonal graphite, infrared spectroscopy).", "Measured: standard entropy 5.694 J/(mol K) (graphite, 298 K).", "Measured: standard entropy 5.74 J/(mol K), or 5.74 J/(K·mol of atoms) (graphite, 298 K)."], "structure": {"cell": {"a": 2.455, "c": 6.679}, "sites": [["C", "2b", 0, 0, 0.25], ["C", "2c", "1/3", "2/3", 0.25]], "relaxed_in": "r²SCAN+rVV10", "starting_structure": "a measured one from the Crystallography Open Database"}, "ground_state": {"method": "r²SCAN+rVV10", "program": "dft", "energy_above_hull_meV_per_atom": 0, "magnetic_order": "none"}, "notes_on_the_results": {"notes": ["The zone's boundary is listed only where a wave doubles the cell. The softest mode there moves the atoms mostly perpendicular to c.", "The spectrum has no gap wider than 6 cm⁻¹.", "The displacements are rough, since they rest on long waves that slide layers, chains or molecules past one another.", "The remaining notes are on the crystal's structure and ground state.", "The ground state's bands, in r²SCAN+rVV10, touch or overlap only slightly, and that functional can close a real gap."]}, "run_times": {"this_property": ["r²SCAN+rVV10 single point, 2 runs (4 atoms): 7 s (5,760 k-points) and 11 s (12,288 k-points) on 4 vCPUs (Intel Xeon).", "r²SCAN+rVV10 single point, 18 runs: from 21 s (4 atoms, 5,760 k-points) to 98 s (16 atoms, 1,440 k-points) on 16 vCPUs, summing to 16 min.", "phonopy, phonon spectrum and thermal properties from given force constants (4 atoms): 2 s on 4 vCPUs (AMD EPYC).", "phonopy, phonon density of states from given force constants (4 atoms): 2 s on 4 vCPUs (AMD EPYC).", "phonopy, phonon dispersion from given force constants (4 atoms): 2 s on 4 vCPUs (AMD EPYC).", "Together these used 4.2 vCPU-hours."]}}